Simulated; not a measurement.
{"formula": "Zr6AlC4", "space_group": "Cmcm", "property": "relaxed structure and formation energy", "method": {"name": "r²SCAN", "program": "dft", "known_error": "On alloys and other crystals with few anions or none in our tests, it missed measured formation enthalpies by 0.05 eV per atom and volumes by 1.5% on average. Its competing phases and elements may have used one too. Put on one zero, their energies agreed within 0.13 meV per atom in nine of ten, but about one magnetic run in fifty ended in another state."}, "notes": ["A learned potential took the relaxation's first steps, and DFT finished it. No distortion of lower symmetry was looked for, except any that an order of spins or orbitals brings, so the crystal may be unstable against one.", "The hull is built from a list of measured and predicted phases of these elements, in the same method. Most of those were relaxed by a learned potential and then loosely by DFT, which in a few left the potential's cell as it was.", "In our tests the cohesive energies of 22 transition metals missed by 0.4 eV per atom on average, and a compound carries its elements' errors in proportion.", "The states at the Fermi level are averaged over about 0.1 eV.", "A label such as Zr1 counts that element's sites, in the structure's order.", "The formation energy is relative to ω-Zr (lower in r²SCAN than its usual form), fcc Al and graphite.", "Our list of phases has no other structure of this formula, so none was compared."], "values": {"formation_energy_eV_per_atom": -0.86, "energy_above_hull_meV_per_atom": 25, "cohesive_energy_eV_per_atom": 7.06, "band_gap_eV": 0.0, "states_at_fermi_level_per_eV_per_atom": 0.39, "unenhanced_sommerfeld_coefficient_mJ_per_K2_per_mol_of_atoms": 0.92, "density_g_per_cm3": 6.1, "volume_Å3_per_atom": 15.39, "magnetic_order": "none", "dimensions_of_bonding": 3, "is_polar": false, "nearest_neighbours_Å": {"Zr–C": 2.24, "Zr–Al": 2.77}, "neighbours": {"Zr1": "6 C (2 at 2.38 and 4 at 2.41 Å) and 12 Zr (4 at 3.15, 4 at 3.35 and 4 at 3.39 Å) [ZrC₆ octahedron]", "Zr2": "2 C at 2.36 Å (149° apart), 2 Al at 2.77 Å and 10 Zr (4 at 3.21, 2 at 3.39 and 4 at 3.61 Å) [1 more Al at 3.44 Å]", "Zr3": "5 C (1 at 2.30, 2 at 2.38 and 2 at 2.42 Å), 12 Zr at 3.21 to 3.61 Å and 1 Al at 3.31 Å", "Zr4": "3 C (1 at 2.24 and 2 at 2.26 Å), 2 Al at 2.84 Å and 10 Zr at 3.15 to 3.62 Å", "Al": "8 Zr (2 at 2.77, 4 at 2.84 and 2 at 3.31 Å)", "C1 and C2": "6 Zr at 2.24 to 2.42 Å"}, "shortest_distances_of_other_pairs_Å": {"Al–Al": 3.39}, "lowest_mixture_of_other_formulas": [{"formula": "Zr6C5", "space_group": "C2/m", "share_of_atoms": 0.8, "formation_energy_eV_per_atom": -0.975, "structure_is_from": "Alexandria"}, {"formula": "Zr4Al3", "space_group": "P6/mmm", "share_of_atoms": 0.153, "formation_energy_eV_per_atom": -0.512, "structure_is_from": "the Materials Project"}, {"formula": "Zr6Al7", "space_group": "R-3m", "share_of_atoms": 0.047, "formation_energy_eV_per_atom": -0.558, "structure_is_by_analogy": true}], "energy_above_that_mixture_meV_per_atom": 25}, "structure": {"cell": {"a": 3.387, "b": 11.267, "c": 17.746}, "sites": [["Zr", "4a", 0, 0, 0], ["Zr", "4c", 0, 0.1442, 0.25], ["Zr", "8f", 0, 0.2745, 0.5779], ["Zr", "8f", 0, 0.4627, 0.1481], ["Al", "4c", 0, 0.839, 0.25], ["C", "8f", 0, 0.0889, 0.1218], ["C", "8f", 0, 0.3611, 0.0396]], "relaxed_in": "r²SCAN", "before_relaxation": {"source": "a calculated one from the Alexandria database", "space_group": "Cmcm", "cell": {"a": 3.396, "b": 11.301, "c": 17.807}, "sites": [["Zr", "4a", 0, 0, 0], ["Zr", "4c", 0, 0.145, 0.25], ["Zr", "8f", 0, 0.274, 0.5779], ["Zr", "8f", 0, 0.4636, 0.148], ["Al", "4c", 0, 0.8401, 0.25], ["C", "8f", 0, 0.0899, 0.1219], ["C", "8f", 0, 0.3611, 0.0396]]}}, "notes_on_the_results": {"notes": ["The relaxed crystal is itself among the listed phases, one from Alexandria.", "Weak moments appear on a coarse mesh of k-points, but not on the finest."]}, "run_times": {"relaxation_and_ground_state": ["The learned potential PET-MAD, first guess at the structure, which DFT may not use (22 atoms): 18 s on 4 vCPUs (Intel Xeon).", "r²SCAN single point, 2 runs (22 atoms): 17 s (96 k-points, light settings) and 25 s (40 k-points, spin-polarised) on 4 vCPUs (AMD EPYC).", "r²SCAN single point, 4 runs (22 atoms): from 13 s (96 k-points, spin-polarised, light settings) to 43 s (300 k-points, spin-polarised) on 16 vCPUs (AMD EPYC), summing to 93 s.", "r²SCAN relaxation, 2 runs (22 atoms): 16 s (160 k-points, 4 steps) and 52 s (225 k-points, spin-polarised, 5 steps) on 16 vCPUs (AMD EPYC).", "r²SCAN single point with band energies (22 atoms, 160 k-points, bands at 143 k-points): 22 s on 16 vCPUs (AMD EPYC).", "Together these used 53 vCPU-minutes."]}}